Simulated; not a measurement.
{"material": "amorphous SiO₂/largely crystalline HfO₂ with an oxide layer of 50% Ge and 50% Rb, at 3.6×10¹⁴ cations/cm²", "family": "thinner and thicker dipole layers between amorphous silica and largely crystalline hafnia", "design": {"dopant": "Rb", "codopant": "Ge", "share": 50, "cations": 4}, "added_cations_1e14_per_cm2": {"Ge": 1.81, "Rb": 1.81}, "method": "Learned potentials made this structure. NEP89 quenched the two films, and PET-MAD relaxed them, and then, with every mass set to 25 u, melted the middle of the stack at 5000 K, held it at 3200 K for 4.5 ps, cooled it to 1400 K in 9 ps and then to 100 K, and relaxed it. r²SCAN at 500 eV (PAW, Γ point, dipole correction) then relaxed it for up to 12 steps, towards 0.12 eV/Å. Atoms tagged 0 stayed where the potentials put them, and those tagged 2 moved as one body. The undoped stacks' and crystalline oxides' values were calculated beforehand in the DFT code, with the same PAW files. A threshold shift is the vacuum step of a blank, which is the same stack with a layer of HfO₂, less this stack's. The blank's layer has as many cations as this one. What HSE06 adds to the blank is taken from a blank with eight. No cell was tested for whether bonds still join the silica to the hafnia.", "check_against_measurements": "At this dose the method failed its check. With La, Al and Y, mean shifts from the blank were 0.165 V off, where predicting no shift gives 0.166, though the three came out in the measured order. From the stack with no layer, which wasn't the check's zero, they were 0.05 V off. The measured values were interpolated or scaled from other doses, and the other elements and quantities are unchecked at this one. No measured shift was compared for Ge. No measured shift was compared for Rb.", "limits": "There is no silicon channel, gate metal or fixed charge, and the layer was put at the interface by hand. The potentials have no explicit long-range electrostatics. PET-MAD's energies favour large dipoles more than r²SCAN's do, so it probably exaggerates differences between layers. The slab's free faces can set its gap. The melt's height is fixed by an assumed volume for each oxide, which the added thickness mostly repeats.", "note": "This is one small glass. Its step scatters from glass to glass by 0.6 to 1.2 V, depending on the layer, so only the mean of many is a prediction. A state's shares are as the DFT code divides it among the atoms, and another division would give other shares.", "zero_of_the_shifts": "The blank only adds HfO₂ to HfO₂, which should shift nothing, yet its vacuum step lies 0.21 ± 0.05 V from that of the stack with no layer, for an unknown cause. So the zero of these shifts is unsure by about that much, and those from the blank were mostly more negative than the measured ones.", "threshold_shift_of_all_cells_V": {"mean": -0.811, "standard_error": 0.086, "cells": 125, "mean_from_the_stack_with_no_layer": -0.596}, "r2SCAN": {"vacuum_step_hafnia_less_silica_eV": 0.622, "slab_gap_eV": 2.537, "highest_filled_state_shares": {"O": 0.94, "Si": 0.0, "Hf": 0.05, "Rb": 0.0, "Ge": 0.0}, "lowest_empty_state_shares": {"O": 0.64, "Si": 0.21, "Hf": 0.12, "Rb": 0.02, "Ge": 0.01}, "threshold_shift_V": -2.464, "largest_force_left_eV_per_angstrom": 0.097, "dopants": {"Ge": {"effective_coordination_number": 4.39, "oxygen_bond_angstrom": 1.796, "share_of_its_oxygens_on_Si": 0.0, "share_of_its_oxygens_on_Hf": 1.0}, "Rb": {"effective_coordination_number": 5.77, "oxygen_bond_angstrom": 2.924, "share_of_its_oxygens_on_Si": 0.36, "share_of_its_oxygens_on_Hf": 0.73}}, "Si_O_Si_bridges": 46, "oxygens_on_one_Si": 4, "O_O_bonds": 0}, "structure_from_the_learned_potentials": {"cell_angstrom": [10.5, 10.5, 28.0], "elements": "O Si O Si O O O Si Si Si Si O O O O O O O Si O O O O O O O O Si Si O O O Si Si Si Si O O O O O Si O Si Si O O Si O O O Si Si Si O O Si O O O O O O O O O O Si Si O O Si O O O Hf Hf O O O O Hf Hf O O Hf O O O Hf Hf O Hf O O O O O O Hf Hf Hf O Hf Hf O O O O O O O O O Hf Hf Hf O O O O Hf Hf O O O Hf O O Hf O Hf Hf O Hf O O O O Hf O O O O O O O Rb Ge O Ge Rb O", "tags": "000111001000100001110011001000101100001100001110000111111100111110111110122111221122221221111121112222111211111111122221222222111121212122122222111111111", "positions_angstrom": [[5.39, 8.342, 5.832], [2.246, 3.444, 5.916], [2.34, 6.485, 7.9], [2.409, 8.879, 11.454], [9.076, 5.358, 10.644], [5.578, 10.157, 12.083], [1.194, 2.421, 5.198], [0.856, 8.887, 6.414], [7.78, 4.547, 10.09], [4.861, 2.137, 6.53], [2.404, 6.354, 6.271], [0.125, 1.775, 7.523], [9.359, 9.943, 10.684], [1.341, 10.381, 5.977], [5.27, 7.155, 8.148], [6.27, 3.005, 6.542], [5.158, 4.375, 8.391], [3.222, 3.907, 9.835], [1.895, 1.34, 11.199], [5.8, 7.208, 12.44], [3.773, 2.955, 5.623], [7.704, 4.504, 8.426], [9.609, 9.666, 13.482], [3.939, 5.087, 12.038], [3.962, 6.274, 5.902], [1.108, 8.76, 8.012], [2.494, 8.041, 10.08], [6.443, 4.4, 7.395], [5.823, 9.786, 6.446], [7.312, 9.922, 5.857], [7.065, 0.485, 10.135], [1.628, 7.661, 5.676], [5.494, 5.594, 12.225], [7.965, 2.581, 12.16], [0.986, 2.712, 8.503], [5.941, 8.342, 9.003], [6.418, 5.698, 6.403], [5.719, 9.681, 8.074], [2.733, 10.461, 11.14], [1.039, 8.449, 12.144], [4.353, 1.982, 8.082], [0.433, 1.247, 6.02], [5.031, 0.62, 5.972], [8.786, 10.09, 6.41], [9.738, 0.069, 12.152], [5.06, 8.402, 10.313], [3.6, 8.457, 12.467], [1.553, 7.498, 8.914], [9.752, 8.802, 6.146], [9.444, 0.815, 5.558], [1.853, 4.984, 5.581], [2.758, 4.176, 11.347], [0.119, 5.185, 10.151], [5.095, 8.6, 11.894], [0.629, 0.906, 12.09], [2.511, 2.67, 11.979], [5.956, 1.027, 11.209], [4.981, 2.089, 10.419], [0.121, 3.906, 9.151], [8.699, 10.322, 8.025], [7.518, 8.44, 9.428], [6.469, 5.099, 10.976], [5.958, 4.984, 13.696], [0.34, 6.634, 9.499], [1.535, 1.767, 9.695], [2.088, 3.343, 7.515], [1.291, 4.926, 11.302], [8.188, 9.954, 9.531], [4.48, 3.102, 9.211], [8.07, 3.033, 10.601], [6.456, 2.068, 12.364], [5.295, 6.881, 6.546], [6.202, 4.185, 19.133], [7.748, 0.611, 22.798], [7.42, 9.361, 20.984], [4.815, 3.846, 15.517], [0.112, 7.994, 13.826], [8.783, 7.33, 18.55], [10.189, 0.616, 22.747], [4.892, 9.368, 20.788], [3.805, 2.518, 16.817], [2.146, 4.195, 17.442], [1.058, 4.111, 21.273], [2.497, 4.11, 22.8], [4.938, 7.616, 22.746], [8.894, 5.861, 22.373], [6.272, 2.722, 16.987], [7.748, 4.111, 22.802], [2.171, 2.361, 20.985], [10.13, 2.332, 18.676], [7.948, 5.213, 14.238], [3.63, 3.996, 18.826], [4.8, 5.821, 18.662], [6.109, 0.732, 19.206], [2.498, 0.61, 22.799], [8.775, 4.053, 18.401], [0.3, 9.312, 17.461], [0.913, 0.804, 19.234], [7.42, 2.362, 20.986], [3.643, 5.86, 22.374], [3.644, 9.36, 22.373], [6.308, 4.113, 21.274], [1.274, 7.842, 15.297], [9.994, 5.835, 18.72], [9.041, 9.347, 18.611], [2.17, 9.361, 20.985], [5.165, 10.396, 16.383], [3.065, 8.957, 17.698], [5.586, 7.617, 19.039], [0.843, 4.138, 19.178], [4.741, 2.1, 14.486], [8.122, 4.479, 15.958], [0.992, 2.457, 17.17], [5.802, 5.25, 16.884], [4.87, 2.299, 18.656], [1.057, 0.611, 21.274], [8.894, 2.362, 22.375], [10.189, 4.116, 22.743], [10.143, 2.368, 20.789], [7.238, 9.348, 17.811], [7.749, 7.611, 22.799], [1.058, 7.611, 21.271], [8.893, 9.361, 22.374], [2.498, 7.61, 22.797], [10.142, 9.37, 20.787], [10.142, 5.87, 20.788], [5.282, 9.58, 18.33], [0.925, 7.31, 19.153], [8.949, 0.877, 18.201], [1.676, 7.567, 17.279], [2.17, 5.86, 20.985], [1.928, 0.164, 17.632], [6.308, 7.611, 21.273], [3.648, 0.706, 18.603], [6.307, 0.611, 21.273], [9.187, 6.643, 13.869], [7.421, 5.86, 20.987], [10.189, 7.616, 22.744], [2.41, 0.502, 15.64], [3.643, 2.36, 22.375], [4.893, 2.367, 20.791], [4.938, 4.115, 22.746], [4.939, 0.613, 22.745], [4.892, 5.87, 20.789], [3.023, 4.499, 15.525], [8.768, 1.273, 12.548], [8.526, 3.728, 13.133], [7.685, 0.6, 15.607], [4.057, 1.034, 15.702], [3.151, 6.195, 17.657], [7.206, 4.13, 17.528], [0.852, 2.703, 14.409], [0.656, 5.655, 17.057]]}, "structure_after_r2SCAN": {"cell_angstrom": [10.5, 10.5, 28.0], "elements": "O Si O Si O O O Si Si Si Si O O O O O O O Si O O O O O O O O Si Si O O O Si Si Si Si O O O O O Si O Si Si O O Si O O O Si Si Si O O Si O O O O O O O O O O Si Si O O Si O O O Hf Hf O O O O Hf Hf O O Hf O O O Hf Hf O Hf O O O O O O Hf Hf Hf O Hf Hf O O O O O O O O O Hf Hf Hf O O O O Hf Hf O O O Hf O O Hf O Hf Hf O Hf O O O O Hf O O O O O O O Rb Ge O Ge Rb O", "tags": "000111001000100001110011001000101100001100001110000111111100111110111110122111221122221221111121112222111211111111122221222222111121212122122222111111111", "positions_angstrom": [[5.39, 8.342, 5.832], [2.246, 3.444, 5.916], [2.34, 6.485, 7.9], [2.398, 8.906, 11.434], [9.063, 5.363, 10.629], [5.567, 10.173, 12.073], [1.194, 2.421, 5.198], [0.856, 8.887, 6.414], [7.742, 4.59, 10.09], [4.861, 2.137, 6.53], [2.404, 6.354, 6.271], [0.125, 1.775, 7.523], [9.378, 10.003, 10.639], [1.341, 10.381, 5.977], [5.27, 7.155, 8.148], [6.27, 3.005, 6.542], [5.158, 4.375, 8.391], [3.214, 3.898, 9.808], [1.928, 1.334, 11.191], [5.799, 7.257, 12.414], [3.773, 2.955, 5.623], [7.704, 4.504, 8.426], [9.463, 9.712, 13.396], [3.904, 5.15, 11.965], [3.962, 6.274, 5.902], [1.108, 8.76, 8.012], [2.493, 8.024, 10.078], [6.443, 4.4, 7.395], [5.823, 9.786, 6.446], [7.312, 9.922, 5.857], [7.052, 0.489, 10.12], [1.628, 7.661, 5.676], [5.45, 5.652, 12.193], [7.943, 2.652, 12.164], [0.986, 2.712, 8.503], [5.941, 8.342, 9.003], [6.418, 5.698, 6.403], [5.719, 9.681, 8.074], [2.786, 10.467, 11.06], [1.006, 8.526, 12.099], [4.353, 1.982, 8.082], [0.433, 1.247, 6.02], [5.031, 0.62, 5.972], [8.786, 10.09, 6.41], [9.753, 0.128, 12.112], [5.045, 8.431, 10.296], [3.581, 8.475, 12.448], [1.553, 7.498, 8.914], [9.752, 8.802, 6.146], [9.444, 0.815, 5.558], [1.853, 4.984, 5.581], [2.747, 4.188, 11.319], [0.104, 5.19, 10.145], [5.075, 8.629, 11.882], [0.712, 0.839, 12.103], [2.525, 2.681, 11.949], [5.97, 1.033, 11.219], [5.018, 2.128, 10.434], [0.121, 3.906, 9.151], [8.699, 10.322, 8.025], [7.516, 8.446, 9.426], [6.431, 5.177, 10.936], [5.858, 5.07, 13.668], [0.329, 6.627, 9.468], [1.528, 1.767, 9.69], [2.088, 3.343, 7.515], [1.278, 4.928, 11.281], [8.184, 9.965, 9.532], [4.487, 3.101, 9.217], [7.959, 3.074, 10.592], [6.492, 2.005, 12.416], [5.295, 6.881, 6.546], [5.928, 4.574, 19.091], [7.444, 1.017, 22.753], [7.115, 9.767, 20.94], [4.59, 4.158, 15.516], [0.031, 8.094, 13.777], [8.581, 7.757, 18.343], [9.884, 1.022, 22.702], [4.587, 9.774, 20.744], [3.553, 2.827, 16.758], [1.872, 4.615, 17.391], [0.753, 4.517, 21.229], [2.193, 4.516, 22.755], [4.634, 8.022, 22.702], [8.589, 6.268, 22.329], [5.99, 3.07, 16.982], [7.443, 4.517, 22.758], [1.866, 2.767, 20.941], [9.874, 2.73, 18.632], [7.84, 5.337, 14.218], [3.376, 4.396, 18.729], [4.551, 6.207, 18.611], [5.833, 1.135, 19.161], [2.194, 1.016, 22.755], [8.504, 4.468, 18.385], [0.082, 9.72, 17.384], [0.618, 1.193, 19.178], [7.116, 2.769, 20.942], [3.338, 6.267, 22.33], [3.339, 9.766, 22.329], [6.003, 4.519, 21.23], [1.156, 8.174, 15.248], [9.73, 6.251, 18.676], [8.808, 9.762, 18.557], [1.866, 9.767, 20.94], [4.911, 10.728, 16.343], [2.821, 9.365, 17.664], [5.318, 8.003, 18.989], [0.578, 4.537, 19.119], [4.532, 2.432, 14.432], [7.902, 4.611, 15.922], [0.747, 2.845, 17.115], [5.61, 5.615, 16.814], [4.582, 2.669, 18.632], [0.752, 1.018, 21.23], [8.589, 2.768, 22.33], [9.884, 4.523, 22.699], [9.838, 2.774, 20.745], [6.991, 9.761, 17.81], [7.444, 8.017, 22.754], [0.753, 8.018, 21.227], [8.589, 9.767, 22.329], [2.193, 8.016, 22.753], [9.837, 9.777, 20.743], [9.837, 6.276, 20.744], [5.02, 9.962, 18.309], [0.653, 7.723, 19.115], [8.72, 1.293, 18.05], [1.443, 7.985, 17.266], [1.866, 6.266, 20.94], [1.672, 0.586, 17.581], [6.003, 8.018, 21.229], [3.366, 1.088, 18.587], [6.002, 1.017, 21.228], [9.177, 6.678, 13.861], [7.116, 6.267, 20.943], [9.884, 8.023, 22.7], [2.172, 0.844, 15.556], [3.338, 2.766, 22.331], [4.588, 2.773, 20.746], [4.633, 4.522, 22.702], [4.634, 1.019, 22.701], [4.587, 6.276, 20.745], [2.806, 4.838, 15.475], [8.918, 1.448, 12.442], [8.417, 3.832, 13.128], [7.419, 0.947, 15.595], [3.822, 1.369, 15.645], [2.912, 6.598, 17.602], [6.941, 4.47, 17.517], [0.707, 2.896, 14.352], [0.401, 6.063, 17.014]]}, "run_times": ["melt and quench of 2 cells with the learned potential PET-MAD, 64 runs (153 atoms): 1,929 to 5,661 s each on 4 vCPUs (AMD EPYC, Intel Xeon).", "r²SCAN relaxation, 128 runs (153 atoms): 96 to 841 s each on 16 vCPUs (AMD EPYC, Intel Xeon).", "HSE06 single point, 4 runs (153 atoms): 446 to 728 s each on 16 vCPUs (AMD EPYC, Intel Xeon)."]}